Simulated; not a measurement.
{"formula": "Hf2Zr3In", "space_group": "Pmc2_1", "property": "electric field gradients and quadrupole couplings", "method": {"name": "r²SCAN", "program": "dft", "known_error": "In our tests on 74 crystals, 83 quadrupole couplings of various elements lay typically 10% from the measured ones, and within 25% four times in five, though small ones can be far off."}, "notes": ["The gradients are for atoms at rest. Vzz is the tensor's principal value of largest size. A coupling is the size of eQVzz/h, for the isotope's tabulated quadrupole moment Q (Stone, IAEA, INDC(NDS)-0833, 2021). A site's number counts its element's sites in the structure's order.", "Spin–orbit coupling is left out, which can move the gradients at and beside Hf and In. In our tests it moved some heavy elements' by next to nothing, and Bi's in Bi₂Se₃ by over half."], "caution": "Some of these results are doubtful; see the notes after them.", "structure": {"cell": {"a": 5.175, "b": 9.407, "c": 5.605}, "sites": [["Hf", "2a", 0, 0.0857, 0], ["Hf", "2b", 0.5, 0.2545, 0.1498], ["Zr", "2a", 0, 0.2437, 0.5004], ["Zr", "2a", 0, 0.4291, 0.9432], ["Zr", "2b", 0.5, 0.0819, 0.6772], ["In", "2b", 0.5, 0.4158, 0.6338]], "relaxed_in": "r²SCAN", "starting_structure": "a calculated one from the Alexandria database"}, "values": {"sites": {"Hf1": {"Vzz_1e21_V_per_m2": 8.81, "asymmetry": 0.65, "isotope": "177Hf", "quadrupole_coupling_size_MHz": 718, "highest_NQR_line_MHz": 147}, "Hf2": {"Vzz_1e21_V_per_m2": 2.51, "asymmetry": 0.18, "isotope": "177Hf", "quadrupole_coupling_size_MHz": 204, "highest_NQR_line_MHz": 43.6}, "Zr1": {"Vzz_1e21_V_per_m2": -4.28, "asymmetry": 0.31, "isotope": "91Zr", "quadrupole_coupling_size_MHz": 18.2, "highest_NQR_line_MHz": 5.36}, "Zr2": {"Vzz_1e21_V_per_m2": -2.93, "asymmetry": 0.47, "isotope": "91Zr", "quadrupole_coupling_size_MHz": 12.5, "highest_NQR_line_MHz": 3.6}, "Zr3": {"Vzz_1e21_V_per_m2": -3.31, "asymmetry": 0.96, "isotope": "91Zr", "quadrupole_coupling_size_MHz": 14.1, "highest_NQR_line_MHz": 3.75}, "In": {"Vzz_1e21_V_per_m2": 10.5, "asymmetry": 0.52, "Vzz_axis": "along c", "isotope": "115In", "quadrupole_coupling_size_MHz": 196, "highest_NQR_line_MHz": 32.0}}}, "ground_state": {"method": "r²SCAN", "program": "dft", "energy_above_hull_meV_per_atom": 85, "magnetic_order": "none"}, "notes_on_the_results": {"notes": ["By Löwdin's projections, In's p orbital along the axis of Vzz holds 0.75 electrons, and the two across it 0.90 each on average. These counts move charge from anions to cations, so they compare only between sites with like neighbours, and to about 0.03 electron. In our tests an imbalance of under 0.2 electron followed the gradient poorly.", "At Hf1, Hf2, Zr1, Zr2 and Zr3, a coarser mesh of k-points may change the gradient by up to a quarter, or by 0.04 × 10²¹ V/m² where it is small.", "Where the asymmetry is near 1, Vzz's sign and axis say little."]}, "run_times": {"this_property": ["r²SCAN single point with electric field gradients, 2 runs (12 atoms): 39 s (336 k-points) and 94 s (720 k-points) on 16 vCPUs (Intel Xeon).", "r²SCAN single point (12 atoms, 336 k-points): 22 s on 16 vCPUs (AMD EPYC).", "Together these used 41 vCPU-minutes."]}}